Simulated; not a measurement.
{"formula": "C16H24Cl4CuN2", "space_group": "C2", "property": "band gap and magnetic moments under pressure", "method": {"name": "r²SCAN+rVV10, from cells of slightly less and more volume with the shape and atoms relaxed, at 0 K", "program": "dft", "known_error": "In our tests of r²SCAN on nine mostly stiff crystals without moments, the gap's dE/d ln V was on average 1.0 eV from the measured one and its dE/dP 7 meV per GPa, though a soft crystal's error per GPa can be many times that, and those tests say nothing of a magnet's slopes."}, "notes": ["Its molecules, chains or layers are only weakly bound to one another, so the modulus, and any slope per GPa, is rough.", "The remaining notes are on the crystal's structure and ground state.", "r²SCAN binds monovalent Cu in halides too weakly against divalent Cu and the metal, by 0.3 to 0.5 eV for each Cu atom in our tests against measurement. So it makes the real CuCl, CuBr and CuI unstable, and halides with less Cu too stable.", "Without a U, the gap in r²SCAN+rVV10 of a compound with moments on an open d shell can be several times too narrow.", "r²SCAN+rVV10 can choose the wrong magnetic order, or give one to a crystal that really has none."], "caution": "Some of these results are doubtful; see the notes after them.", "values": {"gap_slope_with_pressure_meV_per_GPa": -30.4, "gap_slope_with_log_volume_eV": 0.32, "least_direct_gap_slope_with_log_volume_eV": 1.38, "log_moment_slope_with_log_volume": null, "hydrostatic_bulk_modulus_GPa": 10.5}, "structure": {"cell": {"a": 10.096, "b": 7.135, "c": 13.676, "beta": 95.25}, "sites": [["N", "4c", 0.1578, 0.0113, 0.1363], ["H", "4c", -0.0056, 0.8247, 0.3449], ["H", "4c", 0.0207, 0.0655, 0.2366], ["H", "4c", 0.0189, 0.2391, 0.5946], ["H", "4c", 0.0861, 0.5813, 0.4615], ["H", "4c", 0.1143, 0.8833, 0.118], ["H", "4c", 0.1089, 0.4796, 0.7119], ["H", "4c", 0.12, 0.1062, 0.0842], ["H", "4c", 0.1279, 0.3659, 0.2118], ["H", "4c", 0.1699, 0.3002, 0.3355], ["H", "4c", 0.1714, 0.0381, 0.508], ["H", "4c", 0.2128, 0.7724, 0.7516], ["H", "4c", 0.2582, 1.0012, 0.1299], ["Cu", "2a", 0, 0.4488, 0], ["C", "4c", 0.1013, 0.8063, 0.3586], ["C", "4c", 0.1257, 0.2581, 0.6075], ["C", "4c", 0.129, 0.0664, 0.2381], ["C", "4c", 0.1525, 0.6701, 0.4242], ["C", "4c", 0.1765, 0.3946, 0.6731], ["C", "4c", 0.1817, 0.2632, 0.2595], ["C", "4c", 0.1861, 0.9198, 0.3095], ["C", "4c", 0.2108, 0.1456, 0.5586], ["Cl", "4c", 0.0323, 0.6602, 0.8828], ["Cl", "4c", 0.1233, 0.2285, 0.9313]], "relaxed_in": "r²SCAN+rVV10", "starting_structure": "a measured one from the Crystallography Open Database"}, "ground_state": {"method": "r²SCAN+rVV10", "program": "dft", "energy_above_hull_meV_per_atom": 104, "band_gap_eV": 1.29, "magnetic_order": "ferromagnetic", "kind_of_order_is_decided_in_this_method": false}, "notes_on_the_results": {"notes": ["With 2% less and more volume (steps of 0.02 in ln V), and the shape and atoms relaxed, in the same magnetic order, the pressure changes by +0.23 and −0.19 GPa, which is a bulk modulus of 10.5 GPa. Each 1% of volume changes a by 0.65%, b by 0.31% and c by 0.05%, and the angles too.", "The r²SCAN+rVV10 gap changes by −7 meV when squeezed and by +6 meV when stretched, so dE/d ln V is 0.32 eV and dE/dP is −30.4 meV per GPa.", "The least direct gap changes by −28 meV when squeezed and by +27 meV when stretched, so its dE/d ln V is 1.38 eV and its dE/dP is −131.2 meV per GPa.", "The moments are too weak for a slope, at 0.024 μB per atom. From the squeezed cell to the stretched one, the integral of the spin density's size is 0.024, 0.024 and 0.024 μB per atom.", "A slope of under 1 eV in the volume is within the method's error, so even its sign is unsure.", "The remaining notes are on the crystal's structure and ground state.", "Its volume ends 7% smaller than in the measured structure from which it began. The calculation leaves out thermal and zero-point expansion.", "The magnetic order is undecided, since the lowest states are too close to rank with confidence.", "The gap depends on the order: in r²SCAN+rVV10 and on the same k-points, another state, with opposed spins and no net moment, has a gap that is 0.06 eV wider."]}, "run_times": {"this_property": ["r²SCAN+rVV10 relaxation in a fixed cell, 9 runs (47 atoms, 96 k-points, spin-polarised): from 61 s (4 steps) to 2.7 min (5 steps) on 16 vCPUs, summing to 17 min.", "r²SCAN+rVV10 single point with band energies, 3 runs (47 atoms, 96 k-points, bands at 46 k-points, spin-polarised): 45 s to 1.7 min each on 16 vCPUs, summing to 3.5 min.", "Together these used 5.4 vCPU-hours."]}}